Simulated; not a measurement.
{"formula": "KCuCdS2", "space_group": "P2/c", "property": "band gap", "method": {"name": "HSE06, without phonons or spin–orbit coupling, but for the values that name the coupling", "program": "dft", "known_error": "In our tests on 80 compounds of Cu or Ag, HSE06 missed the measured gap by 0.35 eV on average, and was usually too narrow."}, "notes": ["Coordinates of k are in the reciprocal axes of the conventional cell."], "structure": {"cell": {"a": 7.078, "b": 5.045, "c": 6.978, "beta": 104.6}, "sites": [["K", "2e", 0, 0.2771, 0.25], ["Cu", "2b", 0.5, 0.5, 0], ["Cd", "2f", 0.5, 0.9886, 0.25], ["S", "4g", 0.2681, 0.2202, 0.9455]], "relaxed_in": "r²SCAN+rVV10", "starting_structure": "a calculated one from the Alexandria database"}, "values": {"band_gap_eV": 3.2, "gap_type": "indirect", "valence_top_at": "zone-boundary point k = (0.5, 0.5, 0)", "conduction_bottom_at": "Γ", "least_direct_gap_eV": 3.52, "least_direct_gap_at": "Γ", "band_gap_with_spin_orbit_eV": 3.19}, "ground_state": {"method": "r²SCAN+rVV10", "program": "dft", "energy_above_hull_meV_per_atom": 16, "band_gap_eV": 2.4, "magnetic_order": "none"}, "notes_on_the_results": {"notes": ["The gap with spin–orbit coupling is HSE06's, less the 0.01 eV that the coupling takes from the gap in r²SCAN on this structure."]}, "run_times": {"this_property": ["HSE06 single point with band energies (10 atoms, 50 k-points, bands at 4 k-points): 28 s on 16 vCPUs (Intel Xeon).", "r²SCAN single point, 2 runs (10 atoms): 13 s (40 k-points) and 31 s (168 k-points) on 4 vCPUs (Intel Xeon).", "r²SCAN single point with band energies (10 atoms, 40 k-points, bands at 102 k-points): 6 s on 16 vCPUs (Intel Xeon).", "r²SCAN single point with band energies (10 atoms, 40 k-points, bands at 21 k-points): 18 s on 4 vCPUs (Intel Xeon).", "r²SCAN+SOC single point with band energies (10 atoms, 40 k-points, with a search for the band edges over many further k-points): 10 s on 16 vCPUs (Intel Xeon).", "Together these used 16 vCPU-minutes.", "Of these, the runs added for a study of the band edges with spin–orbit coupling (methods run: r²SCAN, r²SCAN+SOC) used 8.4 vCPU-minutes.", "A calculation may also rest on runs that weren't added for it."]}}